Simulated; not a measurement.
{"formula": "RbEuW2O8", "space_group": "C2/c", "property": "altermagnetism and spin splitting", "method": {"name": "r²SCAN", "program": "dft", "known_error": "Its classing of a given order agreed with a second analysis for all 137 antiferromagnets in our tests, so it is as sure as the calculated order and structure."}, "notes": ["These values belong to the calculated collinear order, which may well not be the real one, and another order would have others.", "The values leave out spin–orbit coupling.", "The remaining notes are on the crystal's structure and ground state.", "r²SCAN puts Eu's filled 4f levels too high, which narrows the gap of a compound of divalent Eu or closes it, and its volume can be 5% too small. It also binds trivalent Eu too weakly, by about 0.6 eV for each Eu atom beyond its usual error, in our test against measurement.", "Beside the open 4f shell of trivalent Ce, Eu or Yb, the gap in r²SCAN usually opens at the 4f levels, and was 4 to 8 times too narrow in our tests on five oxides.", "r²SCAN can choose the wrong magnetic order, or give one to a crystal that really has none."], "caution": "The crystal's structure or ground state is in some doubt; see the notes after the results.", "structure": {"cell": {"a": 10.733, "b": 10.59, "c": 7.627, "beta": 130.47}, "sites": [["Rb", "4e", 0, 0.1978, 0.25], ["Eu", "4e", 0, 0.772, 0.25], ["W", "8f", 0.1938, 0.4991, 0.7319], ["O", "8f", 0.0246, 0.3937, 0.9736], ["O", "8f", 0.1305, 0.0778, 0.6943], ["O", "8f", 0.1879, 0.4297, 0.4374], ["O", "8f", 0.2287, 0.1566, 0.1344]], "relaxed_in": "r²SCAN", "starting_structure": "a calculated one from the Materials Project"}, "values": {"is_altermagnet": false, "largest_spin_moment_within_a_sphere_μB": 5.94}, "ground_state": {"method": "r²SCAN", "program": "dft", "energy_above_hull_meV_per_atom": 0, "magnetic_order": "antiferromagnetic"}, "notes_on_the_results": {"notes": ["In the calculated order, spins are parallel out to 4.12 Å, and opposed in half of the Eu–Eu pairs at 6.15 Å and in half at 6.91 Å. The real crystal's pattern can be another.", "It isn't an altermagnet, since a translation takes one spin's atoms to the other's, which makes the two spins' bands the same at every k-point. None of the orders that were searched is one.", "The remaining notes are on the crystal's structure and ground state.", "Its Eu has a moment of about 6 μB, which marks it as trivalent, or nearly so. The real trivalent ion has no moment in its ground state, since its orbital moment, which is left out here, cancels its spin. r²SCAN also puts its one empty majority-spin 4f level at or just above the Fermi level, which closes any real gap or makes it far too narrow."]}}